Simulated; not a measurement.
{"formula": "Y2In2Al", "space_group": "C2/m", "property": "electric field gradients and quadrupole couplings", "method": {"name": "r²SCAN", "program": "dft", "known_error": "In our tests on 74 crystals, 83 quadrupole couplings of various elements lay typically 10% from the measured ones, and within 25% four times in five, though small ones can be far off."}, "notes": ["The gradients are for atoms at rest. Vzz is the tensor's principal value of largest size. A coupling is the size of eQVzz/h, for the isotope's tabulated quadrupole moment Q (Stone, IAEA, INDC(NDS)-0833, 2021). A site's number counts its element's sites in the structure's order.", "Spin–orbit coupling is left out, which can move the gradients at and beside In. In our tests it moved some heavy elements' by next to nothing, and Bi's in Bi₂Se₃ by over half."], "caution": "Some of these results are doubtful; see the notes after them.", "values": {"sites": {"Y1": {"Vzz_1e21_V_per_m2": -3.08, "asymmetry": 0.5}, "Y2": {"Vzz_1e21_V_per_m2": -2.53, "asymmetry": 0.25}, "In1": {"Vzz_1e21_V_per_m2": 9.24, "asymmetry": 0.27, "isotope": "115In", "quadrupole_coupling_size_MHz": 173, "highest_NQR_line_MHz": 28.6}, "In2": {"Vzz_1e21_V_per_m2": -8.55, "asymmetry": 0.83, "isotope": "115In", "quadrupole_coupling_size_MHz": 160, "highest_NQR_line_MHz": 25.1}, "Al": {"Vzz_1e21_V_per_m2": 0.99, "asymmetry": 0.4, "Vzz_axis": "at 48° to its shortest bond (to In)", "isotope": "27Al", "quadrupole_coupling_size_MHz": 3.51, "highest_NQR_line_MHz": 1.02}}}, "structure": {"cell": {"a": 11.248, "b": 4.577, "c": 10.908, "beta": 116.14}, "sites": [["Y", "4i", -0.0013, 0, 0.175], ["Y", "4i", 0.1807, 0, 0.603], ["In", "4i", 0.352, 0, 0.9405], ["In", "4i", 0.4646, 0, 0.6129], ["Al", "4i", 0.2858, 0, 0.175]], "relaxed_in": "r²SCAN", "starting_structure": "a calculated one from the Alexandria database"}, "ground_state": {"method": "r²SCAN", "program": "dft", "energy_above_hull_meV_per_atom": 42, "magnetic_order": "none"}, "notes_on_the_results": {"notes": ["By Löwdin's projections, Al's p orbital along the axis of Vzz holds 0.74 electrons, and the two across it 0.79 each on average. These counts move charge from anions to cations, so they compare only between sites with like neighbours, and to about 0.03 electron. In our tests an imbalance of under 0.2 electron followed the gradient poorly.", "At Y1, Y2, In1 and In2, a coarser mesh of k-points may change the gradient by up to a quarter, or by 0.04 × 10²¹ V/m² where it is small.", "Where the asymmetry is near 1, Vzz's sign and axis say little."]}, "run_times": {"this_property": ["r²SCAN single point with electric field gradients, 2 runs (10 atoms): 20 s (882 k-points) and 28 s (1,620 k-points) on 16 vCPUs.", "r²SCAN single point (10 atoms, 450 k-points): 16 s on 16 vCPUs (AMD EPYC).", "Together these used 17 vCPU-minutes."]}}